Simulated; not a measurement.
{"formula": "Rb3WO3F3", "space_group": "R3", "property": "refractive index and optical absorption", "method": {"name": "r²SCAN by independent particles, moved to HSE06's gap, without excitons, local fields, phonons or spin–orbit coupling", "program": "dft", "known_error": "In our tests on 54 crystals with direct gaps over 1.2 eV, it missed the refractive index measured below the gap by 3% on average, while Abbe numbers were about a quarter too high, and absorption near the edge was often only half the measured."}, "notes": ["If p, d or f levels of W form a band edge, spin–orbit coupling mixes them, which can brighten a weak or forbidden transition, though not one that parity forbids, and can shrink the spread between polarisations.", "The onsets share the error of HSE06's gap. In our tests on 35 oxides of early transition metals to which it gave over 4 eV, HSE06's gap was always wider than the measured one, mostly an edge of absorption, by 1.0 eV on average.", "Coordinates of k are in the reciprocal axes of the conventional cell.", "The remaining notes are on the crystal's structure and ground state.", "In a wide-gap oxide of Ti, V, Nb, Ta, Mo or W, the gap in r²SCAN is typically 0 to 15% below the measured edge of absorption, by our tests."], "caution": "Some of these results are doubtful; see the notes after them.", "structure": {"cell": {"a": 6.483, "c": 15.691}, "sites": [["Rb", "3a", 0, 0, 0], ["Rb", "3a", 0, 0, 0.2422], ["Rb", "3a", 0, 0, 0.5022], ["W", "3a", 0, 0, 0.7527], ["O", "9b", 0.0588, 0.4666, 0.4693], ["F", "9b", 0.1397, 0.7283, 0.3265]], "relaxed_in": "r²SCAN", "starting_structure": "a calculated one from the Open Quantum Materials Database"}, "values": {"refractive_index_at_long_wavelengths": 1.62, "electronic_permittivity": 2.63, "refractive_index_at_589_nm": 1.64, "refractive_index_at_589_nm_by_polarisation": {"across c": 1.68, "along c": 1.57}, "birefringence_at_long_wavelengths": 0.099, "birefringence_at_589_nm": 0.109, "abbe_number": 45, "onset_of_direct_absorption_at_1_per_μm_eV": 6.28, "onset_above_band_gap_eV": 0.12, "onset_of_direct_absorption_at_10_per_μm_eV": 6.36, "direct_absorption_at_589_nm_per_μm": 0, "efficiency_of_an_ideal_solar_cell_0.5_μm_thick_by_direct_absorption_percent": 0.0}, "ground_state": {"method": "r²SCAN", "program": "dft", "energy_above_hull_meV_per_atom": 0, "magnetic_order": "none"}, "notes_on_the_results": {"notes": ["Every transition is moved up by 1.14 eV, which makes the least direct gap 6.16 eV, as in HSE06. That is also its band gap.", "The transition across r²SCAN's least direct gap, at the zone-boundary point k = (0, 0, 1.5), is forbidden or nearly so: its Kane energy 2|p|²/m is under 0.01 eV. The first transition at that point whose mean Kane energy is 1 eV or more lies 0.49 eV higher.", "Some polarisation reaches 1 per μm at 6.27 eV, and at 6.57 eV all of them do, a spread of 0.30 eV. By axis, it is first reached at 6.27 eV across c and 6.57 eV along c.", "Up to 13 eV, the mean ε₂, smoothed by 0.1 eV, has peaks of 5.2 at 6.6 eV, 4.7 at 8.5 eV and 2.8 at 10.9 eV.", "Spin–orbit coupling, which is left out, narrows the least direct gap by 0.07 eV, and may move the onsets by as much."]}, "run_times": {"this_property": ["HSE06 single point with band energies (10 atoms, 3×3×3 k-mesh, bands at 3 k-points): 20 s on 16 vCPUs (Intel Xeon).", "r²SCAN single point with independent-particle optics (10 atoms, 98 k-points, 83 bands, k·p interpolation between the k-points): 42 s on 4 vCPUs (Intel Xeon).", "r²SCAN single point with independent-particle optics (10 atoms, 98 k-points, 1 k-point for the optics, 28 empty bands): 19 s on 4 vCPUs (Intel Xeon).", "Together these used 9.4 vCPU-minutes."]}}